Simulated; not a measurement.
{"step": "NH2* + NH* → NH3* + N*", "face": "Rh(111)", "about": "Part of a network of reactions for the thermal atomic layer deposition of Rh on itself. The slab was cut from the crystal at rev-vdW-DF2's lattice (a = 3.811 Å), and is 6.6 Å thick, with its lowest 50% of atoms held. In rev-vdW-DF2's tests of this slab with Cl, CO and an adatom, a finer k-mesh than the energies' moved an energy of adsorption by up to 0.01 eV (0.6%), a wider cell (where the site was the same) by 0.04 eV (2.1%), and more held layers by 0.06 eV (3.0%), where the percentages are of those energies' mean size. The clean slab has no moment in rev-vdW-DF2, but r²SCAN+rVV10 has a magnetic state that is 3 meV an atom lower, which isn't used.", "method": "Plane-wave PAW DFT in our DFT code. rev-vdW-DF2 made the structures and vibrations, from starts that learned potentials proposed, and r²SCAN+rVV10, optB88-vdW and RPBE are single points on those structures. optB88-vdW is close kin to rev-vdW-DF2, so their agreement shows little, and RPBE has no dispersion, so it binds large fragments too weakly. A star marks what is adsorbed. Each fragment is alone in its cell on a clean face, where a film that grows is crowded and rough. Energies are electronic, with no zero-point energy unless they say so. The slab is Rh64, with its lowest 32 atoms held, in a cell of 1.01 nm² by 22.5 Å, with a dipole correction. Its k-mesh is 2×2 shifted for structures and 3×3 shifted for energies, which are extrapolated from a Gaussian smearing of 0.2 eV. Each energy had a search for lower electronic states. rev-vdW-DF2's also tested for a magnet, and the other methods have spin only where it found one. Wavenumbers are with the slab held still, so by the reduced mass the stretch of a bond to one of its atoms is too low, by up to about half where that atom is much the lighter. Reactants and products are each at their lowest found, and apart, from runs that aren't among those timed here. Atoms count as bonded within 1.22 times the sum of their covalent radii plus 0.1 Å, and hollows of different stacking aren't told apart.", "search": "The learned potential PET-MAD began 18 scans and 40 guesses with the bonds half made, and refined the lowest, which it also tried at 24 other places. Another learned potential climbed from 32 copies of the lowest tops. DFT tried 3 of the lowest paths, and a lower one may exist. Moves between sites and conformers are taken to be faster than the step. One calculator jumped between all these structures, which is the likely cause of any warning on its trajectory's energy.", "known_errors": ["Against 15 barriers of small molecules on Ru, Rh, Ir and NiAl, derived from measurements (three are those of functionals that match molecular beams, one of them RPBE), the mean absolute error was 0.41 eV (46% of the mean size) in rev-vdW-DF2, 0.50 (55%) in r²SCAN+rVV10, 0.35 (39%) in optB88-vdW and 0.16 (18%) in RPBE. On average rev-vdW-DF2 put the 7 from the gas 0.56 eV (77%) too low, the 5 splittings on the surface 0.29 eV (31%) too low and the 3 recombinations 0.28 eV (22%) too high. In rev-vdW-DF2, 29 differences between them of over 0.2 eV (0.87 on average) were 58% off, and 86% had the right sign. So rev-vdW-DF2 missed our pass mark (0.2 eV and 25%, with differences under 50% off and 85% right in sign). RPBE met it. Trends between faces are barely tested. No measured case had a halogen, a precursor or a large ligand, or was on Mo or a silicide.", "A random 162 steps were searched again on PET-MAD alone, about three times as hard and from another seed. In rev-vdW-DF2 its top was over 0.1 eV lower (about 14% of a typical barrier) in 24, and that much higher in 11. Only 10 of the lower ones were converged saddles that lead to the products, and those were at most 0.5 eV lower.", "As a test of the program alone, VASP made r²SCAN+rVV10 single points on the same structures for 1099 steps of smaller fragments without spin. Its barriers differed from our DFT code's by a mean 0.004 eV (0.6% of their mean size), and by at most 0.03."], "outcome": "The top is a saddle that was converged on DFT's forces, with a negative curvature along its mode. DFT relaxations from its two sides gave the structures before and after it. Those could stop at 0.05 eV/Å, so either may be a shelf and no true minimum.", "top_above_the_reactants_eV": {"rev-vdW-DF2": 1.12, "r²SCAN+rVV10": 1.21, "optB88-vdW": 1.12, "RPBE": 1.05, "range": "0.16 eV, 14% of their mean size (0.09 eV without RPBE)"}, "reaction_energy_eV": {"rev-vdW-DF2": -0.05, "r²SCAN+rVV10": -0.06, "optB88-vdW": -0.04, "RPBE": -0.16, "range": "0.12 eV, of values near zero (0.02 eV without RPBE)", "signs": "agree"}, "rates": {"about": "By transition-state theory, at kT/h over the highest in free energy of the top and the two sides, with no tunnelling, diffusion or count of equivalent paths. Where two fragments meet, a constant is per site, and is to be multiplied by both coverages. The adsorbate's atoms vibrate harmonically on a rigid slab, with imaginary modes and those under 50 cm⁻¹ raised to that, which understates the entropy of what is loosely bound.", "°C": [200, 300, 400], "forward": {"rev-vdW-DF2_zero_point_change_to_the_top_eV": -0.13, "rev-vdW-DF2_prefactor_over_the_top_at_300_°C_per_s": "1.4e+13", "log10_rate_constant_per_s": {"rev-vdW-DF2": [2.5, 4.4, 5.7], "r²SCAN+rVV10": [1.6, 3.6, 5.1], "optB88-vdW": [2.5, 4.4, 5.8], "RPBE": [3.2, 5.0, 6.3], "range": [1.6, 1.4, 1.2], "range_without_RPBE": [0.9, 0.8, 0.7]}}, "backward": {"rev-vdW-DF2_zero_point_change_to_the_top_eV": -0.15, "rev-vdW-DF2_prefactor_over_the_top_at_300_°C_per_s": "9.5e+11", "log10_rate_constant_per_s": {"rev-vdW-DF2": [1.1, 3.0, 4.3], "r²SCAN+rVV10": [0.1, 2.2, 3.7], "optB88-vdW": [1.2, 3.1, 4.5], "RPBE": [0.7, 2.6, 4.0], "range": [1.1, 0.9, 0.8], "range_without_RPBE": [1.1, 0.9, 0.8]}}}, "in_rev-vdW-DF2": {"apart": {"NH2*": "N to 2 Rh", "NH*": "N to 3 Rh", "NH3*": "N to 1 Rh", "N*": "N to 3 Rh"}, "along_the_path": {"before": {"eV_against_the_top_on_the_structures_mesh": -1.08, "parting_N4–H5_Å": 1.03, "forming_N1–H5_Å": 4.39, "bonded": "N to 2 Rh; N to 3 Rh"}, "top": {"eV_against_the_top_on_the_structures_mesh": 0.0, "parting_N4–H5_Å": 1.15, "forming_N1–H5_Å": 1.61, "bonded": "N to 1 Rh; N to 3 Rh"}, "after": {"eV_against_the_top_on_the_structures_mesh": -1.25, "parting_N4–H5_Å": 2.52, "forming_N1–H5_Å": 1.03, "bonded": "N to 1 Rh; N to 3 Rh"}}, "at_the_top": {"bonds_to_the_slab_Å": {"N1–Rh(s)": [2.05], "N4–Rh(s)": [1.95, 1.95, 2.0]}, "own_bonds_Å": {"N1–H2": 1.03, "N1–H3": 1.03, "N4–H5": 1.15}, "bader_charge_e": -0.7, "bader_charges_e": {"N1": -0.99, "H2": 0.35, "H3": 0.35, "N4": -0.88, "H5": 0.47}, "work_function_eV": {"clean": 5.43, "with_it": 5.01}, "d_band_centre_of_the_bonded_atoms_when_clean_eV": -1.77, "largest_move_of_a_slab_atom_Å": 0.18, "wavenumbers_cm-1": "799i 135 251 369 432 440 517 609 742 746 1093 1462 1793 3325 3421", "structure_Å": "N1 0.00 0.00 2.16; H2 -0.74 -0.53 2.64; H3 0.09 0.90 2.64; N4 2.10 -1.21 1.20; H5 1.39 -0.80 2.01; Rh(s) -0.48 0.28 0.18; Rh(s) 3.58 -2.07 0.16; Rh(s) 2.25 0.34 0.02; Rh(s) 0.83 -2.12 0.02"}}, "run_times": ["a search for a fragment's poses with the learned potential PET-MAD (67 atoms): 59 s on 16 vCPUs (AMD EPYC).", "a search for a step's saddles with the learned potential PET-MAD (69 atoms): 1,463 s on 16 vCPUs (AMD EPYC 9755).", "rev-vdW-DF2 search for a saddle and its ends in our DFT code, with the learned potential PET-MAD choosing the steps (69 atoms): 1,324 s on 16 vCPUs (AMD EPYC 9755).", "rev-vdW-DF2 relaxation of a slab in our DFT code (64 atoms): 27 s on 16 vCPUs (AMD EPYC).", "rev-vdW-DF2 single point on a slab in our DFT code, with a search for lower electronic states, 3 runs (64 to 69 atoms): 21 to 517 s each on 16 vCPUs (AMD EPYC, AMD EPYC 9755).", "r²SCAN+rVV10 single point on a slab in our DFT code, with a search for lower electronic states, 2 runs (64 to 69 atoms): 103 to 246 s each on 16 vCPUs (AMD EPYC, AMD EPYC 9755).", "optB88-vdW single point on a slab in our DFT code, with a search for lower electronic states, 2 runs (64 to 69 atoms): 43 to 101 s each on 16 vCPUs (AMD EPYC, AMD EPYC 9755).", "RPBE single point on a slab in our DFT code, with a search for lower electronic states, 2 runs (64 to 69 atoms): 26 to 71 s each on 16 vCPUs (AMD EPYC, AMD EPYC 9755).", "searches for saddles and their ends with a learned potential, and not DFT (69 atoms): 15 s on one shared H100.", "rev-vdW-DF2 force constants of an adsorbate by finite differences in our DFT code (69 atoms): 719 s on 16 vCPUs (AMD EPYC 9755)."]}